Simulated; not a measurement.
{"formula": "La2FePdSi4", "space_group": "Amm2", "property": "electric field gradients and quadrupole couplings", "method": {"name": "r²SCAN", "program": "our DFT code", "known_error": "In our tests on 74 crystals, none a known magnet or with a U, 83 quadrupole couplings lay typically 10% from the measured ones, but small ones can be far off, and in four salts with nearly degenerate d orbitals Fe's Mössbauer splittings were mostly 1.6 to 3 times too large."}, "notes": ["The gradients are for atoms at rest. Vzz is the tensor's principal value of largest size. A coupling is the size of eQVzz/h, for the isotope's tabulated quadrupole moment Q (Stone, IAEA, INDC(NDS)-0833, 2021). A site's number counts its element's sites in the structure's order.", "The gradient at Pd is what is left of large parts that cancel. In our repeats of gradients over 0.3 × 10²¹ V/m² that passed our other checks, our DFT code's and VASP's sizes differed by over a quarter at 3 of 36 sites of Pd and 12 of 55 of Pt.", "The gradients are those of the magnetic state, whose order, uneven filling of the orbitals or slight distortion can give a site a gradient or an asymmetry that the structure's symmetry forbids. Where it makes a site's atoms differ, the largest is given. An NQR line leaves out the hyperfine field of that order, which would split it.", "The remaining notes are on the crystal's structure and ground state.", "r²SCAN puts the magnetic metals Cr, Fe and Co too low in energy beside many of their compounds, so one that has been made can seem unstable, most of all where that element is among its competing phases.", "r²SCAN can give a metal moments that are too large, or that the real one lacks, and can choose the wrong order."], "caution": "Some of these results are doubtful; see the notes after them.", "values": {"sites": {"La1": {"Vzz_1e21_V_per_m2": -2.76, "asymmetry": 0.58, "Vzz_axis": "along c", "isotope": "139La", "quadrupole_coupling_size_MHz": 13.7, "highest_NQR_line_MHz": 2.84}, "La2": {"Vzz_1e21_V_per_m2": -2.29, "asymmetry": 0.84, "Vzz_axis": "along c", "isotope": "139La", "quadrupole_coupling_size_MHz": 11.4, "highest_NQR_line_MHz": 2.26}, "Fe": {"Vzz_1e21_V_per_m2": 2.21, "asymmetry": 0.81}, "Pd": {"Vzz_1e21_V_per_m2": 1.24, "asymmetry": 0.04, "isotope": "105Pd", "quadrupole_coupling_size_MHz": 19.8, "highest_NQR_line_MHz": 5.94}, "Si1": {"Vzz_1e21_V_per_m2": -2.89, "asymmetry": 0.74}, "Si2": {"Vzz_1e21_V_per_m2": 3.69, "asymmetry": 0.09}, "Si3": {"Vzz_1e21_V_per_m2": 3.43, "asymmetry": 0.52}, "Si4": {"Vzz_1e21_V_per_m2": -3.2, "asymmetry": 0.6}}}, "structure": {"cell": {"a": 4.173, "b": 4.305, "c": 17.028}, "sites": [["La", "2a", 0, 0, 0], ["La", "2b", 0.5, 0, 0.2064], ["Fe", "2a", 0, 0, 0.3519], ["Pd", "2b", 0.5, 0, 0.8536], ["Si", "2a", 0, 0, 0.6382], ["Si", "2a", 0, 0, 0.7828], ["Si", "2b", 0.5, 0, 0.4216], ["Si", "2b", 0.5, 0, 0.5658]], "relaxed_in": "r²SCAN", "starting_structure": "a calculated one from the Open Quantum Materials Database"}, "ground_state": {"method": "r²SCAN", "program": "our DFT code", "energy_above_hull_meV_per_atom": 70, "magnetic_order": "antiferromagnetic"}, "notes_on_the_results": {"notes": ["At Fe, Pd, Si1, Si2, Si3 and Si4, a coarser mesh of k-points may change the gradient by up to a quarter, or by 0.04 × 10²¹ V/m² where it is small.", "Where the asymmetry is near 1, Vzz's sign and axis say little."]}, "run_times": {"this_property": ["Our DFT code, r²SCAN single point with electric field gradients, 2 runs (16 atoms, spin-polarised): 3.5 min (288 k-points) and 7.1 min (640 k-points) on 16 vCPUs (Intel Xeon)."]}}